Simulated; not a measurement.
{"formula": "SiS2", "space_group": "P2_1/c", "property": "Bader charges", "method": {"name": "r²SCAN+rVV10, with Bader's analysis of the density", "program": "our DFT code", "known_error": "In our tests on over 100 crystals, our DFT code's and VASP's mean charges of an element differed by 0.01 e in the median, and by about 0.3 e at most, in perchlorates, where our DFT code's match a calculation with all the electrons."}, "notes": ["A Bader charge is not an oxidation state: in a salt it's usually smaller, and in an alloy it also counts how the atoms share the space.", "Our own script averages the atoms' charges, and gives any maximum of the density on a bond between two like atoms of a non-metal or metalloid to those atoms.", "The remaining notes are on the crystal's structure and ground state.", "The gap in r²SCAN+rVV10 is typically 20 to 30% too narrow, by our tests."], "structure": {"cell": {"a": 6.191, "b": 7.816, "c": 5.843, "beta": 103.74}, "sites": [["Si", "4e", 0.1223, 0.1352, 0.117], ["S", "4e", 0.2287, 0.6064, 0.5114], ["S", "4e", 0.252, 0.1412, 0.4902]], "relaxed_in": "r²SCAN+rVV10", "starting_structure": "a calculated one from the Materials Project"}, "values": {"mean_charges_e": {"Si": 2.69, "S": -1.34}, "mean_basin_volumes_Å3": {"Si": 5.8, "S": 31.4}}, "ground_state": {"method": "r²SCAN+rVV10", "program": "our DFT code", "energy_above_hull_meV_per_atom": 0, "magnetic_order": "none"}, "run_times": {"this_property": ["Our DFT code, r²SCAN+rVV10 single point with Bader charges (12 atoms, 150 k-points): 10 s on 16 vCPUs (AMD EPYC)."]}}